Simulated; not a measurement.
{"formula": "Ta2CrAl3", "space_group": "R-3m", "property": "relaxed structure and formation energy", "method": {"name": "r²SCAN", "program": "dft", "known_error": "On magnetic metals in our tests, it missed measured formation enthalpies by 0.08 eV per atom and volumes by 2% on average. Its competing phases and elements may have used any of our builds. Put on one zero, their energies agreed within 0.13 meV per atom in nine of ten, but about one magnetic run in fifty ended in another state."}, "notes": ["A learned potential took the relaxation's first steps, and DFT finished it. No distortion of lower symmetry was looked for, except any that an order of spins or orbitals brings, so the crystal may be unstable against one.", "The values with spin–orbit coupling rest on a further run, with no atom moved and the spins started along c. All the others leave it out.", "The hull is built from a list of measured and predicted phases of these elements, in the same method. Most of those were relaxed by a learned potential and then loosely by DFT, which in a few left the potential's cell as it was.", "In our tests the cohesive energies of 22 transition metals missed by 0.4 eV per atom on average, and a compound carries its elements' errors in proportion.", "The states at the Fermi level are averaged over about 0.1 eV.", "The formation energy is relative to bcc Ta, antiferromagnetic bcc Cr and fcc Al.", "Our list of phases has no other structure of this formula, so none was compared.", "r²SCAN puts the magnetic metals Cr, Fe and Co too low in energy beside many of their compounds, so one that has been made can seem unstable, most of all where that element is among its competing phases. In our tests, the formation energies of CoSb, Co₂P, Zr₂Co, HfCo₂, FeGe, FeSi and Cr₃Si lay about 0.1 to 0.2 eV per atom above measured ones, but those of Pt's alloys with Cr or Fe (CrPt₃, FePt, FePt₃ and Fe₃Pt) lay about as far below.", "r²SCAN can give a metal moments that are too large, or that the real one lacks, and can choose the wrong order."], "values": {"formation_energy_eV_per_atom": -0.268, "energy_above_hull_meV_per_atom": 28, "cohesive_energy_eV_per_atom": 5.3, "band_gap_eV": 0.0, "states_at_fermi_level_per_eV_per_atom": 0.5, "unenhanced_sommerfeld_coefficient_mJ_per_K2_per_mol_of_atoms": 1.17, "density_g_per_cm3": 8.87, "volume_Å3_per_atom": 15.44, "magnetic_order": "antiferromagnetic", "kind_of_order_is_decided_in_this_method": true, "net_moment_μB_per_formula_unit": 0.0, "formation_energy_with_spin_orbit_eV_per_atom": -0.271, "band_gap_with_spin_orbit_eV": 0.0, "states_at_fermi_level_with_spin_orbit_per_eV_per_atom": 0.49, "dimensions_of_bonding": 3, "is_polar": false, "nearest_neighbours_Å": {"Cr–Al": 2.52, "Ta–Al": 2.96}, "neighbours": {"Ta": "9 Al (3 at 2.96 and 6 at 2.98 Å), 3 Cr at 3.00 Å and 4 Ta (1 at 3.05 and 3 at 3.13 Å)", "Cr": "6 Al at 2.52 Å and 6 Ta at 3.00 Å [icosahedron]", "Al": "2 Cr at 2.52 Å, 4 Al at 2.56 Å and 6 Ta (2 at 2.96 and 4 at 2.98 Å) [icosahedron]"}, "lowest_mixture_of_other_formulas": [{"formula": "Ta2Al", "space_group": "P4_2/mnm", "share_of_atoms": 0.4, "formation_energy_eV_per_atom": -0.302, "structure_is_from": "the Materials Project"}, {"formula": "CrAl", "space_group": "Pm-3m", "share_of_atoms": 0.333, "formation_energy_eV_per_atom": -0.232, "structure_is_by_analogy": true}, {"formula": "TaAl3", "space_group": "I4/mmm", "share_of_atoms": 0.267, "formation_energy_eV_per_atom": -0.369, "structure_is_from": "the Materials Project"}], "energy_above_that_mixture_meV_per_atom": 28}, "structure": {"cell": {"a": 5.113, "c": 12.274}, "sites": [["Ta", "6c", 0, 0, 0.3757], ["Cr", "3a", 0, 0, 0], ["Al", "9d", 0.5, 0, 0.5]], "relaxed_in": "r²SCAN", "before_relaxation": {"source": "a calculated one from the Alexandria database", "space_group": "R-3m", "cell": {"a": 5.089, "c": 12.323}, "sites": [["Ta", "6c", 0, 0, 0.3744], ["Cr", "3a", 0, 0, 0], ["Al", "9d", 0.5, 0, 0.5]]}}, "run_times": {"relaxation_and_ground_state": ["The learned potential PET-OMat, first guess at the structure, which DFT may not use (6 atoms): 6 s on 4 vCPUs (Intel Xeon).", "r²SCAN single point, 5 runs: from 7 s (6 atoms, 8×8×8 k-mesh, light settings) to 17 s (6 atoms, 1,024 k-points, spin-polarised) on 4 vCPUs (AMD EPYC), summing to 48 s.", "r²SCAN single point, 4 runs (12 atoms, spin-polarised): from 8 s (256 k-points, light settings) to 16 s (480 k-points) on 16 vCPUs (AMD EPYC), summing to 43 s.", "r²SCAN relaxation, 3 runs (spin-polarised): from 10 s (6 atoms, 432 k-points, 6 steps) to 13 s (12 atoms, 216 k-points, 6 steps) on 16 vCPUs (AMD EPYC), summing to 35 s.", "r²SCAN single point with band energies (12 atoms, 480 k-points, bands at 352 k-points, spin-polarised): 19 s on 16 vCPUs (AMD EPYC).", "r²SCAN single point with density of states (12 atoms, 96 k-points, 768-point k-mesh for the density of states, spin-polarised): 23 s on 16 vCPUs (AMD EPYC).", "r²SCAN+SOC single point with density of states (12 atoms, 96 k-points, 768-point k-mesh for the density of states): 46 s on 16 vCPUs (AMD EPYC).", "Together these used 48 vCPU-minutes."]}}